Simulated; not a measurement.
{"formula": "Sr2Bi2O7", "space_group": "Imma", "property": "point defect", "of": {"defect": "O vacancy", "site": ["O", "8h", 0, 0.0949, 0.2747]}, "method": {"name": "DD-RSH-CAM supercell at one k-point, with the atoms held where r²SCAN left them after a search in PBEsol, and corrected for its size", "program": "VASP 6.6.1, with our DFT code for the band gap and the permittivities, and pydefect 0.10.1 for the correction", "known_error": "Seven anion vacancies' levels were 0.2 eV from measured ones on average."}, "notes": ["Charges from +2 to 0 were calculated, in a supercell of 88 atoms whose images lie 11.1 Å apart. There, at one mean-value k-point, away from Γ, VASP relaxed nine defect structures with PBEsol, and then, with r²SCAN, the best at each charge that the defect held. A relaxation stops, often at its first step in the second functional, once it is predicted to gain under 4 meV more in the first or 8 meV in the second, and that gain is counted. One that runs out of steps may have up to 50 meV left. The size correction (after Kumagai and Oba) uses a static permittivity of 15 to 24 by axis. Of three sites it is on the one that is lowest at a charge of +2, by 0.08 and 0.52 eV in PBEsol. Its other charges were started only there, and on another site its levels may differ.", "VASP then ran DD-RSH-CAM on two of the defect's structures and on the perfect cell, with the atoms held. Those are the states that were stable in r²SCAN or might become so, and the hybrid hasn't tested any other charge. The valence-band top is the perfect cell's highest level, moved by r²SCAN's step from its k-point to the true top, and the gap of 2.6 eV is DD-RSH-CAM's by our DFT code. These values leave out spin–orbit coupling, which widens the ground state's gap by 0.04 eV. DD-RSH-CAM's share of exact exchange falls from 100% at short range to 20% at long range, which is the inverse of the crystal's electronic permittivity, and is half way between at 0.4 Å.", "In our tests on nine oxides of Zn, Cd or main-group metals, DD-RSH-CAM's gap was always wider than the measured one, by 0.7 eV on average. So this gap may be too wide, and levels may lie nearer one edge or both than is given."], "caution": "Some of these results are doubtful; see the notes after them.", "values": {"host_band_gap_eV": 2.65, "stable_charges": null, "transition_levels": [{"charges": "+2/0", "above_valence_band_eV": null, "below_conduction_band_eV": null}]}, "structure": {"cell": {"a": 7.814, "b": 10.811, "c": 7.892}, "sites": [["Sr", "4a", 0, 0, 0], ["Sr", "4c", 0.25, 0.25, 0.25], ["Bi", "4b", 0, 0, 0.5], ["Bi", "4d", 0.25, 0.25, 0.75], ["O", "4e", 0, 0.25, 0.8526], ["O", "8h", 0, 0.0949, 0.2747], ["O", "16j", 0.2115, 0.1185, 0.5599]], "relaxed_in": "r²SCAN", "starting_structure": "a guess, made by putting other elements into another crystal's structure, and relaxing or resizing it with learned potentials"}, "ground_state": {"method": "r²SCAN", "program": "our DFT code", "energy_above_hull_meV_per_atom": 0, "magnetic_order": "none"}, "notes_on_the_results": {"notes": ["As the Fermi level rises through the gap, the defect's charge seems to go from +2 to 0. (+2/0) isn't settled: at a charge of +1, the search for a trapped electron found only one that has at most a quarter of its orbital on any one atom, and whose depth this method can't give. Whatever that state's energy, the charges +2 and 0 cross 2.17 eV above the valence-band top and 0.48 eV below the conduction-band bottom. The charge of 0 may not be stable at all, since the state at a charge of +1 may lie lower. No negative state was found to be stable in the gap.", "Counting from the valence-band top, the study from r²SCAN's energies, in HSE06's gap of 1.7 eV, has (+2/0) unsettled at 1.51 eV. Not all of that study's levels are settled.", "At a charge of +2, its nearest Bi (at first 2.05 Å away) moves about 0.25 Å outwards, and its nearest Sr (at first 2.40 Å away) moves by under 0.05 Å on average. At a charge of 0, its nearest Bi (at first 2.05 Å away) moves by under 0.05 Å on average, and its nearest Sr (at first 2.40 Å away) moves by under 0.05 Å on average.", "No run was made at a negative charge, since the search stops where PBEsol shows no level of the defect's own for more electrons, so such a state isn't ruled out.", "The remaining notes are on the crystal's structure and ground state.", "At its size, the gap in r²SCAN is typically 20 to 40% too narrow, by our tests, and can be under half the real one."]}, "run_times": {"this_property": ["Our DFT code, r²SCAN DFPT permittivity and Born charges with their ground state (22 atoms, 4×4×4 k-mesh, further k-points of its own for the field's response): 75 s on 16 vCPUs (AMD EPYC).", "Our DFT code, RPA@r²SCAN dielectric matrix at one q-point with its ground state (22 atoms, 1 k-point, 1,391 empty bands, 150 eV screening cutoff): 28 s on 16 vCPUs (AMD EPYC).", "Our DFT code, DD-RSH-CAM single point (22 atoms, 48 k-points): 27 min on 16 vCPUs (AMD EPYC).", "Our DFT code, DD-RSH-CAM's screened stand-in single point with band energies (22 atoms, 48 k-points, bands at 3 k-points): 37 min on 16 vCPUs (AMD EPYC).", "Our DFT code, r²SCAN single point (22 atoms, 3×3×3 k-mesh): 12 s on 4 vCPUs (AMD EPYC).", "Our DFT code, HSE06 single point with band energies (22 atoms, 48 k-points, bands at 3 k-points): 16 min on 16 vCPUs (AMD EPYC).", "Our DFT code, r²SCAN single point with band energies (22 atoms, 4×4×4 k-mesh, bands at 4 k-points): 23 s on 4 vCPUs (AMD EPYC).", "Our DFT code, r²SCAN DFPT Γ-point phonons, permittivity and Born charges with their ground state (22 atoms, 4×4×4 k-mesh, further k-points of its own for the field's response): 2.1 min on 16 vCPUs (AMD EPYC).", "pydefect, finite-size charge corrections, 12 runs: 2 to 4 s each on 4 vCPUs, summing to 36 s.", "Its runs, timed or not, include those on the perfect crystal, and the semilocal search for the defect's structures."]}}